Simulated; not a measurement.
{"molecule": "SbMe2(NEtMe)", "what": "How (ethylmethylamido)dimethylantimony ionises, takes up an electron and breaks into ions, in the gas", "formula": "C5H14NSb", "ligands": {"Me": "methyl", "NEtMe": "ethylmethylamido"}, "about": "Each species is calculated as one molecule in vacuum, in its lowest form found. Molecules are chosen to fill series, and some have never been made.", "series": ["The ions of MMe2(NEtMe), in the gas", "The ions of Sb(NEtMe)X2, in the gas", "The ions of SbMe2X, in the gas", "Ions by the loss of Me from MMe2(NEtMe), in the gas", "Ions by the loss of X from Sb(NEtMe)X2, in the gas", "Ions by the loss of Me from SbMe2X, in the gas", "Ions by the loss of NEtMe from MMe2(NEtMe), in the gas", "Ions by the loss of NEtMe from Sb(NEtMe)X2, in the gas", "Ions by the loss of X from SbMe2X, in the gas"], "method": {"program": "PySCF 2.15.1, with density fitting. Our own code converges most of its orbitals, by direct minimisation, moves the atoms, and does some of its sums in a faster order.", "structures": "Relaxed in ωB97X-D3(BJ) and def2-TZVP (def2-SVP on C and H past 12 atoms), with core potentials beyond Kr, and with diffuse s and p functions for an anion. Differences of its forces gave the harmonic vibrations. Hirshfeld's charges and spins rest on spherical, spin-restricted Hartree–Fock atoms in their ground configurations, with fractional fillings.", "search": "A neutral's shapes, conformers and spins were searched with the learned potential OrbMol-v2, and then with DFT. Each ion was relaxed in its likely spins, first in def2-SVP, from the neutral's structure, from forms that the potential proposed and, with up to 8 atoms, from stretched and bent ones. It's the lowest form that any start reached, even if its bonds changed. Other isomers weren't searched for, and may lie lower.", "energies": "Differences of single points on those structures, with all electrons and scalar relativity (X2C), in x2c-TZVPPall with diffuse s, p and d functions (on H, x2c-TZVPall with a diffuse s). Each electronic state is the lowest found in ωB97X-D3(BJ), and the other methods start from it. Open shells are unrestricted, and so is a singlet where that was found to lower it. The main method is ωB97M-V, whose VV10 term is added after convergence, and B2GP-PLYP is a double hybrid. Each species has the spin that is lowest in ωB97M-V, unless all three other functionals put another lower. PBE0, and r²SCAN more so, tend to spread a hole or an extra electron too widely, which makes such ions too stable. An anion counts only if it holds its electron, in ωB97M-V and at its own structure, since the energy of one that doesn't depends on the basis.", "CCSD(T)": "On BHandHLYP's determinant of the same state, in x2c-QZVPPall with diffuse s to f functions (on H, x2c-TZVPPall with diffuse s and p). The empty orbitals are cut to the natural ones with fillings over about 10⁻⁴, and MP2 adds the rest. The valence is correlated, with the outer core of groups 1 to 12 and the filled d shell of groups 13 and 14. It isn't extrapolated to a complete basis.", "shared_terms": "Every method's value includes the same spin–orbit shift, from two-component X2C with Boettger's screening, in a split-valence basis, with 30% exact and 70% non-collinear Slater exchange, whose spin part is scaled where a transition metal's spin would otherwise change. In tests that scaling itself lowered a state by up to 0.14 eV (2% of an ionisation energy), and which states had it isn't recorded. The shift can also miss much of a degenerate level's lowering, which matters most in small radicals of heavy metals. Adiabatic values and thresholds are for 0 K, with the same unscaled zero-point energies. Vertical ones have none. An affinity is positive where the anion lies below the neutral.", "neutrals_whose_search_was_refined_in_PBE0-D3(BJ)_in_dft": ["SbMe2(NEtMe)", "CH3", "SbMe2", "NEtMe"]}, "checks_against_measurements": ["On 58 measured vertical ionisation energies of main-group molecules (all closed-shell, and mostly halides, hydrides and organics), ωB97M-V is off by a mean of 0.14 eV (1.3%), which passes the limit of 3% that was set beforehand, as do its trends. It had no case like this one, so this counts as unchecked.", "On 34 measured adiabatic ionisation energies of main-group molecules (mostly small hydrides, halides and alkyls, and none of Ga, In, Sn or Zn), ωB97M-V is off by a mean of 0.16 eV (1.6%), which passes the limit of 3% that was set beforehand, as do its trends. It had no case like this one, so this counts as unchecked.", "On 16 measured thresholds of dissociative ionisation (of halomethanes, three hydrides and three carbonyls), ωB97M-V is off by a mean of 0.25 eV (2.1%), which passes the limit of 3% that was set beforehand, as do its trends. It had no case like this one, so this counts as unchecked.", "Vertical affinities and the other thresholds have no check of their own."], "check_of_the_search": "120 of these molecules, of up to 25 atoms, were drawn at random and calculated again from other starts, with twice the search. Of 63 main-group ones, 59 kept their ionisation energies and adiabatic affinity within 0.05 eV (about 0.5% of an ionisation energy), and in 1 a value changed by over 0.2 eV or only one search found the ion. Of 57 with a transition metal, 54 kept their ionisation energies and adiabatic affinity within 0.05 eV (about 0.5% of an ionisation energy), and in none a value changed by over 0.2 eV or only one search found the ion.", "check_in_a_second_code": "Psi4 1.11 repeated ωB97M-V's single points for 56 small molecules drawn at random, from its own first guess and with no search for the electronic state. Of 99 adiabatic ionisation energies and affinities, 88 agree within 0.02 eV (about 0.2% of an ionisation energy, or 1% of an affinity), and 9 differ by over 0.1 eV. In 8 of those Psi4's total energies are the higher, as they would be if it stopped in a higher state. The median difference is 0.3 meV. ", "ionisation": {"vertical_ionisation_energy": {"eV": {"ωB97M-V": 7.74, "PBE0-D3(BJ)": 7.56, "r²SCAN-D4": 7.47, "B2GP-PLYP-D3(BJ)": 7.74, "CCSD(T)": 7.84}, "agreement": "They agree on its sign, and span 0.37 eV (5% of ωB97M-V's).", "of_which_eV": {"spin–orbit": 0.0}}, "adiabatic_ionisation_energy": {"eV": {"ωB97M-V": 7.17, "PBE0-D3(BJ)": 6.97, "r²SCAN-D4": 6.86, "B2GP-PLYP-D3(BJ)": 7.14, "CCSD(T)": 7.24}, "agreement": "They agree on its sign, and span 0.38 eV (5% of ωB97M-V's).", "of_which_eV": {"zero-point": 0.0, "spin–orbit": 0.0}}, "the_ion's_relaxation_from_the_neutral's_structure_in_ωB97M-V_eV": -0.57, "the_orbital_that_is_emptied_in_ωB97M-V": {"percent_on": {"N 2p": 70, "C 2p": 12, "H 1s": 11}, "rms_radius_Å": 1.7, "without_that_electron_it_is_a": "doublet"}}, "attachment": {"notes": ["At the neutral's structure, SbMe2(NEtMe)⁻ isn't bound in these calculations, so no vertical affinity is given.", "The lowest form found of SbMe2(NEtMe)⁻ doesn't hold its electron in ωB97M-V."]}, "breaking": {"a_threshold_is": "The least energy that an electron has to bring, for two parts at rest in their lowest forms. An ion can appear later than that, since no barrier or rate of breaking is calculated, and attachment happens only at the molecule's resonances, which aren't calculated either. A negative threshold means that the step gives out energy. To break a bond into neutrals or an ion pair, an electron usually has to excite the molecule first, which can take several eV more than the energy given. Only the breaks that are listed were calculated, and another, such as one within a ligand or the loss of H2 or HX, may need less.", "breaks": [{"parts": [{"species": "SbMe(NEtMe)", "name": "(ethylmethylamido)(methyl)antimony", "spins": {"SbMe(NEtMe)": "doublet", "SbMe(NEtMe)⁺": "singlet", "SbMe(NEtMe)⁻": "singlet"}, "in_ωB97M-V_eV": {"adiabatic ionisation energy": 6.34, "adiabatic electron affinity": 0.93}}, {"species": "CH3", "name": "methyl radical", "spins": {"CH3": "doublet", "CH3⁺": "singlet", "CH3⁻": "singlet"}, "in_ωB97M-V_eV": {"adiabatic ionisation energy": 9.74, "adiabatic electron affinity": 0.05}}], "thresholds": [{"bond dissociation energy at 0 K": "SbMe2(NEtMe) → SbMe(NEtMe) + CH3", "eV": {"ωB97M-V": 2.45, "PBE0-D3(BJ)": 2.38, "r²SCAN-D4": 2.19, "B2GP-PLYP-D3(BJ)": 2.37, "CCSD(T)": 2.44}, "agreement": "They agree on its sign, and span 0.26 eV (11% of ωB97M-V's).", "of_which_eV": {"zero-point": -0.19, "spin–orbit": -0.01}}, {"dissociative ionisation": "e⁻ + SbMe2(NEtMe) → SbMe(NEtMe)⁺ + CH3 + 2 e⁻", "eV": {"ωB97M-V": 8.79, "PBE0-D3(BJ)": 8.67, "r²SCAN-D4": 8.47, "B2GP-PLYP-D3(BJ)": 8.58, "CCSD(T)": 8.68}, "agreement": "They agree on its sign, and span 0.32 eV (4% of ωB97M-V's).", "of_which_eV": {"zero-point": -0.15, "spin–orbit": -0.01}, "dissociation_energy_of_SbMe2(NEtMe)⁺_into_these_in_ωB97M-V_eV": 1.63}, {"dissociative ionisation": "e⁻ + SbMe2(NEtMe) → SbMe(NEtMe) + CH3⁺ + 2 e⁻", "eV": {"ωB97M-V": 12.19, "PBE0-D3(BJ)": 12.37, "r²SCAN-D4": 12.34, "B2GP-PLYP-D3(BJ)": 12.15, "CCSD(T)": 12.25}, "agreement": "They agree on its sign, and span 0.22 eV (2% of ωB97M-V's).", "of_which_eV": {"zero-point": -0.14, "spin–orbit": -0.01}, "dissociation_energy_of_SbMe2(NEtMe)⁺_into_these_in_ωB97M-V_eV": 5.02}, {"dissociative attachment": "e⁻ + SbMe2(NEtMe) → SbMe(NEtMe)⁻ + CH3", "eV": {"ωB97M-V": 1.52, "PBE0-D3(BJ)": 1.53, "r²SCAN-D4": 1.37, "B2GP-PLYP-D3(BJ)": 1.51, "CCSD(T)": 1.46}, "agreement": "They agree on its sign, and span 0.16 eV (11% of ωB97M-V's).", "of_which_eV": {"zero-point": -0.24, "spin–orbit": -0.01}}, {"dissociative attachment": "e⁻ + SbMe2(NEtMe) → SbMe(NEtMe) + CH3⁻", "eV": {"ωB97M-V": 2.4, "PBE0-D3(BJ)": 2.45, "r²SCAN-D4": 2.32, "B2GP-PLYP-D3(BJ)": 2.42, "CCSD(T)": 2.39}, "agreement": "They agree on its sign, and span 0.13 eV (5% of ωB97M-V's).", "of_which_eV": {"zero-point": -0.22, "spin–orbit": -0.01}}, {"ion pair": "e⁻ + SbMe2(NEtMe) → SbMe(NEtMe)⁺ + CH3⁻ + e⁻", "eV": {"ωB97M-V": 8.74, "PBE0-D3(BJ)": 8.74, "r²SCAN-D4": 8.6, "B2GP-PLYP-D3(BJ)": 8.63, "CCSD(T)": 8.63}, "agreement": "They agree on its sign, and span 0.14 eV (2% of ωB97M-V's).", "of_which_eV": {"zero-point": -0.18, "spin–orbit": -0.01}}]}, {"parts": [{"species": "SbMe2", "name": "dimethylantimony", "spins": {"SbMe2": "doublet", "SbMe2⁺": "singlet", "SbMe2⁻": "singlet"}, "in_ωB97M-V_eV": {"adiabatic ionisation energy": 7.47, "adiabatic electron affinity": 0.84}}, {"species": "NEtMe", "name": "ethylmethylaminyl radical", "spins": {"NEtMe": "doublet", "NEtMe⁺": "singlet", "NEtMe⁻": "singlet"}, "in_ωB97M-V_eV": {"adiabatic ionisation energy, to NEtMe⁺ (rearranged)": 5.19, "adiabatic electron affinity": 0.57}, "notes": ["NEtMe⁺ has 1 stretched or broken C–H bond (1.97 Å) and 1 new N–H contact at a bonding distance (1.02 Å).", "In the search's def2-SVP, the lowest form with the neutral's bonds is a triplet 3.6 eV higher, which may not be a minimum."]}], "thresholds": [{"bond dissociation energy at 0 K": "SbMe2(NEtMe) → SbMe2 + NEtMe", "eV": {"ωB97M-V": 2.19, "PBE0-D3(BJ)": 2.09, "r²SCAN-D4": 1.95, "B2GP-PLYP-D3(BJ)": 2.23, "CCSD(T)": 2.28}, "agreement": "They agree on its sign, and span 0.33 eV (15% of ωB97M-V's).", "of_which_eV": {"zero-point": -0.14, "spin–orbit": -0.01}}, {"dissociative ionisation": "e⁻ + SbMe2(NEtMe) → SbMe2⁺ + NEtMe + 2 e⁻", "eV": {"ωB97M-V": 9.66, "PBE0-D3(BJ)": 9.61, "r²SCAN-D4": 9.56, "B2GP-PLYP-D3(BJ)": 9.7, "CCSD(T)": 9.77}, "agreement": "They agree on its sign, and span 0.21 eV (2% of ωB97M-V's).", "of_which_eV": {"zero-point": -0.15, "spin–orbit": -0.04}, "dissociation_energy_of_SbMe2(NEtMe)⁺_into_these_in_ωB97M-V_eV": 2.5}, {"dissociative ionisation": "e⁻ + SbMe2(NEtMe) → SbMe2 + NEtMe⁺ (rearranged) + 2 e⁻", "eV": {"ωB97M-V": 7.38, "PBE0-D3(BJ)": 7.37, "r²SCAN-D4": 7.32, "B2GP-PLYP-D3(BJ)": 7.4, "CCSD(T)": 7.5}, "agreement": "They agree on its sign, and span 0.18 eV (2% of ωB97M-V's).", "of_which_eV": {"zero-point": -0.01, "spin–orbit": -0.01}, "dissociation_energy_of_SbMe2(NEtMe)⁺_into_these_in_ωB97M-V_eV": 0.21}, {"dissociative attachment": "e⁻ + SbMe2(NEtMe) → SbMe2⁻ + NEtMe", "eV": {"ωB97M-V": 1.35, "PBE0-D3(BJ)": 1.31, "r²SCAN-D4": 1.19, "B2GP-PLYP-D3(BJ)": 1.43, "CCSD(T)": 1.38}, "agreement": "They agree on its sign, and span 0.24 eV (18% of ωB97M-V's).", "of_which_eV": {"zero-point": -0.17, "spin–orbit": -0.01}}, {"dissociative attachment": "e⁻ + SbMe2(NEtMe) → SbMe2 + NEtMe⁻", "eV": {"ωB97M-V": 1.62, "PBE0-D3(BJ)": 1.6, "r²SCAN-D4": 1.45, "B2GP-PLYP-D3(BJ)": 1.66, "CCSD(T)": 1.66}, "agreement": "They agree on its sign, and span 0.21 eV (13% of ωB97M-V's).", "of_which_eV": {"zero-point": -0.22, "spin–orbit": -0.01}}, {"ion pair": "e⁻ + SbMe2(NEtMe) → SbMe2⁻ + NEtMe⁺ (rearranged) + e⁻", "eV": {"ωB97M-V": 6.54, "PBE0-D3(BJ)": 6.59, "r²SCAN-D4": 6.56, "B2GP-PLYP-D3(BJ)": 6.6, "CCSD(T)": 6.6}, "agreement": "They agree on its sign, and span 0.06 eV (1% of ωB97M-V's).", "of_which_eV": {"zero-point": -0.04, "spin–orbit": -0.01}}]}], "notes": ["In ωB97M-V the lowest dissociative ionisation here is e⁻ + SbMe2(NEtMe) → SbMe2 + NEtMe⁺ (rearranged) + 2 e⁻, at 7.38 eV. It's the lowest in the other methods too.", "Of the thresholds given, the lowest whose ion keeps its own bonds is e⁻ + SbMe2(NEtMe) → SbMe(NEtMe)⁺ + CH3 + 2 e⁻, at 8.79 eV.", "In ωB97M-V the lowest dissociative attachment here is e⁻ + SbMe2(NEtMe) → SbMe2⁻ + NEtMe, at 1.35 eV. It's the lowest in the other methods too."]}, "structures": [{"species": "SbMe2(NEtMe)", "spin": "singlet", "in_ωB97X-D3(BJ)": {"parts": [{"part": "Sb", "count": 1, "Hirshfeld_charge_e": 0.33}, {"part": "Me", "count": 1, "distances_Å": {"Sb–C": 2.135}, "Hirshfeld_charge_e": -0.09}, {"part": "Me", "count": 1, "distances_Å": {"Sb–C": 2.145}, "Hirshfeld_charge_e": -0.1}, {"part": "NEtMe", "count": 1, "distances_Å": {"Sb–N": 2.025}, "Hirshfeld_charge_e": -0.15}], "angles_degrees": {"C–Sb–C": [94], "C–Sb–N": [96, 100]}, "zero_point_energy_eV": 5.005, "atoms_Å": "Sb 0.000 0.000 0.000; C -1.232 1.529 0.839; H -0.839 1.809 1.829; H -1.249 2.424 0.202; H -2.257 1.150 0.961; C 1.582 1.353 -0.518; H 1.188 2.235 -1.041; H 2.089 1.684 0.402; H 2.320 0.851 -1.161; C 0.580 -1.514 -3.196; C -0.780 -1.341 -2.515; N -0.959 -0.095 -1.780; C -1.028 1.086 -2.618; H 0.775 -0.713 -3.926; H 0.633 -2.475 -3.734; H 1.395 -1.500 -2.452; H -1.583 -1.416 -3.273; H -0.941 -2.178 -1.814; H -1.815 0.959 -3.384; H -0.085 1.328 -3.148; H -1.301 1.965 -2.015"}}, {"species": "SbMe2(NEtMe)⁺", "spin": "doublet", "⟨S²⟩_in_ωB97M-V": 0.76, "starts_relaxed": {"by the learned potential": 26, "by DFT": 3}, "in_ωB97X-D3(BJ)": {"parts": [{"part": "Sb", "count": 1, "Hirshfeld_charge_e": 0.5, "Hirshfeld_spin": 0.08}, {"part": "Me", "count": 2, "distances_Å": {"Sb–C": 2.12}, "Hirshfeld_charge_e": 0.01, "Hirshfeld_spin": 0.02}, {"part": "NEtMe", "count": 1, "distances_Å": {"Sb–N": 2.111}, "Hirshfeld_charge_e": 0.47, "Hirshfeld_spin": 0.86}], "angles_degrees": {"C–Sb–C": [97], "C–Sb–N": [94, 95]}, "zero_point_energy_eV": 5.002, "atoms_Å": "Sb 0.000 0.000 0.000; C -1.742 -0.540 1.081; H -1.467 -0.563 2.146; H -2.539 0.202 0.938; H -2.089 -1.542 0.796; C 0.018 2.055 0.535; H -0.974 2.505 0.397; H 0.288 2.102 1.601; H 0.777 2.607 -0.036; C -1.569 -1.944 -2.530; C -2.095 -0.528 -2.259; N -1.023 0.345 -1.814; C -0.472 1.254 -2.789; H -0.782 -1.935 -3.298; H -2.397 -2.570 -2.889; H -1.164 -2.406 -1.616; H -2.550 -0.102 -3.166; H -2.860 -0.555 -1.466; H -0.203 0.703 -3.708; H 0.411 1.775 -2.396; H -1.244 1.996 -3.063"}}], "run_times": ["ωB97X-D3(BJ) relaxations of a neutral species, with its vibrations, and its single points in four functionals and with spin–orbit coupling, and its ions at that structure, its Hartree–Fock orbitals and its dipole in small fields, in PySCF, 2 runs (17 to 21 atoms): 687 to 767 s each on 8 vCPUs (AMD EPYC).", "CCSD(T) in a quadruple-zeta basis, in PySCF, 9 runs (17 to 21 atoms): 320 to 5,159 s each on 16 vCPUs (AMD EPYC, Intel Xeon).", "search over the ions' shapes, conformers and spins, with the learned potential OrbMol-v2, 5 runs (4 to 21 atoms): 24 to 121 s each on 4 vCPUs (AMD EPYC, Intel Xeon).", "ωB97X-D3(BJ) relaxations of a cation, with its vibrations, and its single points in four functionals and with spin–orbit coupling, in PySCF, 2 runs (17 to 21 atoms): 551 to 1,114 s each on 8 vCPUs (AMD EPYC, Intel Xeon).", "ωB97X-D3(BJ) relaxations of an anion, in PySCF (21 atoms): 1,364 s on 8 vCPUs (Intel Xeon).", "search over shapes, conformers and spins, with the learned potential OrbMol-v2 (17 atoms): 54 s on 4 vCPUs (AMD EPYC).", "ωB97X-D3(BJ) relaxations of an anion, with its vibrations, and its single points in four functionals and with spin–orbit coupling, in PySCF (17 atoms): 578 s on 8 vCPUs (AMD EPYC).", "ωB97X-D3(BJ) relaxations of a neutral species, with its vibrations, and its single points in four functionals and with spin–orbit coupling, and its ions at that structure, its Hartree–Fock orbitals and its dipole in small fields, in PySCF, 3 runs (4 to 12 atoms): 35 to 809 s each on 4 vCPUs (AMD EPYC).", "CCSD(T) in a quadruple-zeta basis, in PySCF, 6 runs (4 to 9 atoms): 9 to 308 s each on 4 vCPUs (AMD EPYC).", "ωB97X-D3(BJ) relaxations of a cation, with its vibrations, and its single points in four functionals and with spin–orbit coupling, in PySCF, 3 runs (4 to 12 atoms): 17 to 528 s each on 4 vCPUs (AMD EPYC).", "ωB97X-D3(BJ) relaxations of an anion, with its vibrations, and its single points in four functionals and with spin–orbit coupling, in PySCF, 3 runs (4 to 12 atoms): 29 to 595 s each on 4 vCPUs (AMD EPYC).", "CCSD(T) in a quadruple-zeta basis, in PySCF, 3 runs (12 atoms): 51 to 526 s each on 8 vCPUs (AMD EPYC)."]}